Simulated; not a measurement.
{"formula": "NdCoC2", "space_group": "Cc", "property": "surface energy and work function", "of": {"face": "(1 1 0)", "terminations": ["half a plane of Nd, with Co at 1.12 Å beneath it as cut", "half a plane of Nd, with Nd at 0.55 Å and C at 0.83 Å beneath it as cut"]}, "method": {"name": "r²SCAN on a slab", "program": "our DFT code", "known_error": "In our r²SCAN tests on four faces of Fe and Ni, work functions were 0.25 to 1.0 eV too low, and Fe's mean surface energy matched measurement; other magnets' are untested."}, "notes": ["The slab was started in the crystal's magnetic order, and no other was tried at the face.", "The surface stress is rough: in our test on one face of a metal, it went from 0.8 to 1.9 N/m with the mesh and the thickness.", "The cut leaves half of one plane on each side, and a face that ends in a whole plane can have very different values.", "The cut breaks 25.4 Nd–C (2.71 to 2.75 Å), 21.8 Nd–Co (3.01 to 3.04 Å) and 3.6 Co–C (1.97 Å) bonds per nm², for the two new faces together.", "The slab's two sides differ, so its energy and stress are their means, and any pair of numbers is in the order of the terminations.", "The slab is bare and stoichiometric. A learned potential (PET-OMat) chose its cut and starting positions, from which r²SCAN relaxed it, with its middle held. A reconstruction may have been missed, and no other thickness was tried.", "The remaining notes are on the crystal's structure and ground state.", "Nd is calculated as trivalent, with its 4f electrons held in the core, so their moment and levels are left out. Its PAW file is pslibrary's, regenerated with an added f projector that was set by agreement with VASP."], "caution": "Some of these results are doubtful; see the notes after them.", "structure": {"cell": {"a": 5.352, "b": 5.358, "c": 7.361, "beta": 101.84}, "sites": [["Nd", "4a", 0, 0.0731, 0], ["Co", "4a", 0.0567, 0.4293, 0.6949], ["C", "4a", 0.3295, 0.1803, 0.7731], ["C", "4a", 0.4828, 0.0757, 0.9268]], "relaxed_in": "r²SCAN", "starting_structure": "a calculated one from the Materials Project", "slab": {"atoms": 48, "thickness_A": 11.2, "surface_cell": {"a": 7.36, "b": 7.57, "gamma": 81.7}}}, "values": {"mean_surface_energy_J_per_m2": 1.81, "work_function_eV": [2.3, 2.69], "mean_tensile_surface_stress_averaged_over_directions_N_per_m": 0.8, "outer_atoms_move_out_from_slab_middle_A": [{"Nd": -0.21}, {"Nd": -0.15}]}, "ground_state": {"method": "r²SCAN", "program": "our DFT code", "energy_above_hull_meV_per_atom": 0, "magnetic_order_without_4f_moments": "antiferromagnetic", "kind_of_order_is_decided_in_this_method": false}, "notes_on_the_results": {"notes": ["Those differ slightly, which adds to the error of any difference between the runs, and can by itself fail a check.", "Another cut of this face gives 1.87 J/m², as the mean of its two sides.", "The remaining notes are on the crystal's structure and ground state.", "The magnetic order is undecided, since the lowest states are too close to rank with confidence. Only some starts reach its moments, and DFT often gives such a metal moments that the real one lacks, so this one's may not be real. In the real crystal, ordered 4f spins can induce such weak moments, and set their order."]}, "run_times": {"this_property": ["The learned potential PET-OMat, first guess at the structure, which DFT may not use (16 atoms): 8 s on 4 vCPUs (AMD EPYC).", "The learned potential PET-OMat, screening and relaxations of candidate slabs, 4 runs (at most 96 atoms): from 91 s (1 face) to 5.6 min (13 faces) on 16 vCPUs (AMD EPYC), summing to 12 min.", "Our DFT code, r²SCAN relaxation in a fixed cell, 4 runs (spin-polarised, cell with vacuum): from 5.3 min (32 atoms, 35 k-points, 5 steps) to 11 min (48 atoms, 25 k-points, 6 steps) on 16 vCPUs, summing to 31 min.", "Our DFT code, r²SCAN single point, 9 runs (spin-polarised): from 36 s (16 atoms, 1,144 k-points) to 40 min (64 atoms, 64 k-points, cell with vacuum) on 16 vCPUs, summing to 2.0 h.", "Our DFT code, r²SCAN relaxation in a fixed cell (64 atoms, 25 k-points, spin-polarised, cell with vacuum, 8 steps): 2.9 h on 16 vCPUs (Intel Xeon).", "Together these used 89 vCPU-hours.", "These runs were for 5 cuts of its faces together."]}}